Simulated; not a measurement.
{"formula": "K2RuBr6", "space_group": "C2/m", "property": "orbital make-up of the electronic states", "method": {"name": "r²SCAN+rVV10, with Löwdin's projections of the states", "program": "our DFT code", "known_error": "In our tests on 61 crystals, our DFT code and VASP agreed within 0.05 eV on a centre and 1 point on a share nine times in ten, but another choice of orbitals often changes a share by 10 to 60% of itself, and typically moves a centre by 0.1 eV, or by 0.3 for an early metal's d and 0.7 for a metal's p."}, "notes": ["Our DFT code projects the states on free atoms' orbitals, made orthogonal by Löwdin's method, and our own script averages over energy, so counts and shares are approximate.", "A shell's centre is the mean energy of the middle 80% of its filled states, over all its element's atoms, and its marks are the means around their 10% and 90% points. Its count includes its share of the bonds, so a formally empty shell has one too.", "Energies are from the valence-band top, and states are counted down to −12 eV, or −17 for K 3p and Br 4p. A shell may have gaps between its marks, so its centre is a mean and needn't be a level. Weight in a distant band can pull a mark far out, and the centre too.", "The shares of the highest filled and the lowest empty state are means over any states that are degenerate with them. Those within 0.3 eV can differ, since a flatter band nearby can outweigh that state.", "The rest of the states lies in shells that aren't named, such as most elements' outer s, or in no orbital, as between the atoms. Most metals' empty p shells aren't projected on, so their neighbours' counts and shares take in part of that weight.", "These states are calculated without spin–orbit coupling, which would split Br 4p.", "The remaining notes are on the crystal's structure and ground state.", "Without a U, the gap in r²SCAN+rVV10 of a compound with moments on an open d shell can be several times too narrow.", "r²SCAN+rVV10 can choose the wrong magnetic order, or give one to a crystal that really has none."], "caution": "The crystal's structure or ground state is in some doubt; see the notes after the results.", "structure": {"cell": {"a": 12.244, "b": 7.354, "c": 12.055, "beta": 102.76}, "sites": [["K", "4i", 0.1166, 0, 0.3687], ["K", "4i", 0.3812, 0, 0.1291], ["Ru", "4i", 0.2511, 0, 0.7488], ["Br", "4i", 0.0997, 0, 0.8539], ["Br", "4i", 0.4031, 0, 0.6455], ["Br", "8j", 0.1479, 0.2605, 0.1195], ["Br", "8j", 0.1495, 0.2393, 0.6181]], "relaxed_in": "r²SCAN+rVV10", "starting_structure": "a calculated one from the Materials Cloud three-dimensional crystals database, as copied in the data set Massive Atomic Diversity"}, "values": {"filled_shells": {"K 3p": {"electrons_per_atom": 6.0, "centre_eV": -12.85, "lower_mark_eV": -12.9, "upper_mark_eV": -12.8}, "Ru 4d": {"electrons_per_atom": 6.5, "centre_eV": -3.15, "lower_mark_eV": -4.6, "upper_mark_eV": -0.5}, "Br 4p": {"electrons_per_atom": 5.4, "centre_eV": -2.29, "lower_mark_eV": -4.3, "upper_mark_eV": -0.9}}, "shares_within_0.3_eV_of_the_valence_band_top_percent": {"Ru 4d": 63, "Br 4p": 35, "the rest": 2}, "shares_within_0.3_eV_of_the_conduction_band_bottom_percent": {"Ru 4d": 69, "Br 4p": 29, "the rest": 2}, "shares_of_the_highest_filled_state_percent": {"Ru 4d": 61, "Br 4p": 38, "the rest": 1}, "shares_of_the_lowest_empty_state_percent": {"Ru 4d": 72, "Br 4p": 24, "the rest": 3}}, "ground_state": {"method": "r²SCAN+rVV10", "program": "our DFT code", "energy_above_hull_meV_per_atom": 0, "magnetic_order": "antiferromagnetic"}, "notes_on_the_results": {"notes": ["The highest energy at which K 3p holds most of the states is −12.78 eV, and the next band begins 7.65 eV above that.", "The remaining notes are on the crystal's structure and ground state.", "The crystal's relaxation began in space group Fm-3m with 9 atoms in the primitive cell, and didn't keep that symmetry.", "The ground state leaves out spin–orbit coupling, which is strong on Ru, and can change or remove the moments, and with them the order and any gap."]}, "run_times": {"this_property": ["Our DFT code, r²SCAN+rVV10 single point with density of states (36 atoms, 48 k-points, 320-point k-mesh for the density of states, spin-polarised): 5.1 min on 16 vCPUs (AMD EPYC)."]}}